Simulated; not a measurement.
{"formula": "La2Ni2In", "space_group": "Cmmm", "property": "plasma frequency and Fermi velocity", "method": {"name": "r²SCAN", "program": "The DFT code and BoltzTraP2 26.3.1", "known_error": "In our tests on 28 metals, its plasma frequencies missed the measured ones by 13% in the median and were mostly too high, most of all in the magnets Fe and FeSn, at 1.7 and 2.6 times the measured."}, "notes": ["BoltzTraP2 interpolated the bands from 791 irreducible k-points. The sums over the Fermi surface are at 300 K, without spin–orbit coupling. The plasma frequency is Drude's, unscreened. All electrons are taken to have one mean free path λ, which isn't calculated. Correlations that make electrons heavier are left out."], "values": {"plasma_frequency_eV": 3.75, "rms_fermi_velocity_1e5_m_per_s": 4.42, "resistivity_times_mean_free_path_1e-16_ohm_m2": 16.2, "lowest_plasma_frequency_eV": 2.55, "highest_plasma_frequency_eV": 4.6, "resistivity_times_mean_free_path_along_best_axis_1e-16_ohm_m2": 11.4, "resistivity_times_mean_free_path_along_worst_axis_1e-16_ohm_m2": 29.5}, "structure": {"cell": {"a": 4.008, "b": 14.773, "c": 3.905}, "sites": [["La", "4i", 0, 0.1378, 0], ["Ni", "4j", 0, 0.2999, 0.5], ["In", "2c", 0.5, 0, 0.5]], "relaxed_in": "r²SCAN", "starting_structure": "a calculated one from the Alexandria database"}, "ground_state": {"method": "r²SCAN", "program": "dft", "energy_above_hull_meV_per_atom": 0, "magnetic_order": "none"}, "notes_on_the_results": {"notes": ["The plasma frequency is 4.60 eV along a, 3.81 along c and 2.55 along b, with a root mean square of 3.75. On their own k-mesh, these sums have 0.64 states per eV and atom at the Fermi level.", "The resistivity times λ is 11.4 × 10⁻¹⁶ Ω m² along a, 15.9 along c and 29.5 along b, with a harmonic mean of 16.2."]}, "run_times": {"this_property": ["r²SCAN single point with band energies, 4 runs (5 atoms, 384 k-points): from 16 s (bands at 132 k-points) to 26 s (bands at 320 k-points) on 4 vCPUs (AMD EPYC), summing to 90 s.", "r²SCAN single point with band energies (5 atoms, 384 k-points, bands at 791 k-points): 13 s on 16 vCPUs (AMD EPYC).", "BoltzTraP2, band interpolation and Boltzmann transport, 3 runs (5 atoms): from 4 s (5 bands, 132 irreducible k-points) to 6 s (6 bands, 791 irreducible k-points) on 4 vCPUs (Intel Xeon), summing to 14 s.", "Together these used 10 vCPU-minutes."]}}